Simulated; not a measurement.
{"material": "amorphous SiO₂/largely crystalline HfO₂ with an oxide layer of Y, at 3.6×10¹⁴ cations/cm²", "family": "thinner and thicker dipole layers between amorphous silica and largely crystalline hafnia", "design": {"dopant": "Y", "codopant": null, "share": 50, "cations": 4}, "added_cations_1e14_per_cm2": {"Y": 3.63}, "method": "Learned potentials made this structure. NEP89 quenched the two films, and PET-MAD relaxed them, and then, with every mass set to 25 u, melted the middle of the stack at 5000 K, held it at 3200 K for 4.5 ps, cooled it to 1400 K in 9 ps and then to 100 K, and relaxed it. r²SCAN at 500 eV (PAW, Γ point, dipole correction) then relaxed it for up to 12 steps, towards 0.12 eV/Å. Atoms tagged 0 stayed where the potentials put them, and those tagged 2 moved as one body. The undoped stacks' and crystalline oxides' values were calculated beforehand in the DFT code, with the same PAW files. A threshold shift is the vacuum step of a blank, which is the same stack with a layer of HfO₂, less this stack's. The blank's layer has as many cations as this one. What HSE06 adds to the blank is taken from a blank with eight. No cell was tested for whether bonds still join the silica to the hafnia.", "check_against_measurements": "At this dose the method failed its check. With La, Al and Y, mean shifts from the blank were 0.165 V off, where predicting no shift gives 0.166, though the three came out in the measured order. From the stack with no layer, which wasn't the check's zero, they were 0.05 V off. The measured values were interpolated or scaled from other doses, and the other elements and quantities are unchecked at this one. Measured with Y alone, in other stacks: −0.14 V for 0.1 nm of its oxide, and −0.22 V for 0.7 nm (Zheng et al., IEEE Transactions on Electron Devices, 2022).", "limits": "There is no silicon channel, gate metal or fixed charge, and the layer was put at the interface by hand. The potentials have no explicit long-range electrostatics. PET-MAD's energies favour large dipoles more than r²SCAN's do, so it probably exaggerates differences between layers. The slab's free faces can set its gap. The melt's height is fixed by an assumed volume for each oxide, which the added thickness mostly repeats.", "note": "This is one small glass. Its step scatters from glass to glass by 0.6 to 1.2 V, depending on the layer, so only the mean of many is a prediction. A state's shares are as the DFT code divides it among the atoms, and another division would give other shares.", "zero_of_the_shifts": "The blank only adds HfO₂ to HfO₂, which should shift nothing, yet its vacuum step lies 0.21 ± 0.05 V from that of the stack with no layer, for an unknown cause. So the zero of these shifts is unsure by about that much, and those from the blank were mostly more negative than the measured ones. This layer's mean shift is negative from the blank and positive from the stack with no layer, so the calculation doesn't show which way it moves a threshold.", "threshold_shift_of_all_cells_V": {"mean": -0.165, "standard_error": 0.071, "cells": 128, "mean_from_the_stack_with_no_layer": 0.048}, "r2SCAN": {"vacuum_step_hafnia_less_silica_eV": -1.319, "slab_gap_eV": 4.573, "highest_filled_state_shares": {"O": 0.95, "Si": 0.0, "Hf": 0.05, "Y": 0.0}, "lowest_empty_state_shares": {"O": 0.41, "Si": 0.0, "Hf": 0.58, "Y": 0.01}, "threshold_shift_V": -0.414, "largest_force_left_eV_per_angstrom": 0.08, "dopants": {"Y": {"effective_coordination_number": 5.66, "oxygen_bond_angstrom": 2.286, "share_of_its_oxygens_on_Si": 0.35, "share_of_its_oxygens_on_Hf": 0.8}}, "Si_O_Si_bridges": 44, "oxygens_on_one_Si": 8, "O_O_bonds": 0}, "structure_from_the_learned_potentials": {"cell_angstrom": [10.5, 10.5, 28.0], "elements": "O O O O Si O O Si Si Si O O Si O O O O Si Si O O O O O Si Si O Si O O O O O Si Si Si O Si Si Si Si O O O O O O Si O O O O O O O O O O Si Si Si O O Si O O Si O O O Si O O O O O Hf O O Hf O O O O Hf O O O O O O O Hf O Hf O Hf O O Hf O O Hf Hf Hf Hf O Hf Hf O O Hf O O Hf O O O O O O Hf Hf O Hf O O O O O Hf Hf Hf O O Hf O Hf O O Hf O O O O Y Y O O O O O Y Y", "tags": "1011010000011000100100010110010101111111100011011001010111101110100100012111122221221221111122111222111211122112121221212111211212122222122112221111111111", "positions_angstrom": [[2.421, 8.023, 14.64], [8.428, 9.501, 7.536], [1.11, 2.678, 9.803], [9.513, 6.395, 9.987], [6.46, 1.243, 6.06], [8.148, 6.791, 14.305], [7.334, 5.438, 5.777], [0.918, 10.482, 6.574], [5.293, 10.36, 8.305], [8.407, 6.592, 6.235], [3.147, 2.494, 6.143], [10.41, 6.149, 13.083], [8.404, 7.344, 10.729], [2.041, 4.934, 6.113], [6.105, 4.55, 8.027], [6.341, 0.931, 7.652], [4.928, 10.243, 9.9], [0.314, 2.493, 8.387], [7.405, 8.448, 8.232], [2.289, 10.177, 10.011], [0.814, 1.424, 7.297], [8.409, 8.034, 5.405], [5.873, 8.886, 7.843], [4.917, 5.201, 10.3], [0.693, 5.272, 6.981], [3.655, 9.75, 10.848], [5.677, 1.988, 12.366], [3.574, 0.929, 6.188], [9.287, 2.164, 8.78], [5.217, 2.676, 9.757], [3.861, 0.274, 7.664], [3.634, 0.046, 12.301], [2.281, 0.068, 5.676], [0.893, 9.619, 9.408], [1.274, 9.08, 14.876], [1.097, 5.328, 12.37], [8.98, 8.054, 12.081], [0.608, 6.599, 9.7], [8.998, 1.231, 10.08], [9.414, 7.357, 13.482], [2.539, 0.883, 13.133], [7.872, 6.982, 7.728], [10.147, 10.115, 5.626], [5.003, 0.852, 5.39], [3.756, 8.222, 11.309], [0.803, 8.148, 10.023], [0.218, 3.897, 7.646], [6.324, 2.361, 10.947], [1.522, 1.407, 12.026], [9.927, 5.966, 6.21], [1.153, 6.205, 8.209], [7.174, 6.418, 11.119], [7.592, 0.254, 5.4], [1.591, 10.492, 14.136], [3.555, 4.084, 8.154], [7.399, 1.238, 10.38], [5.53, 5.59, 12.862], [6.986, 3.849, 11.217], [0.605, 2.496, 11.352], [6.264, 4.364, 6.395], [6.15, 5.233, 11.39], [10.036, 10.453, 9.854], [1.426, 5.798, 10.857], [4.898, 4.13, 9.067], [9.58, 1.99, 11.387], [6.743, 2.852, 5.945], [3.355, 4.049, 6.528], [0.639, 3.783, 12.324], [0.94, 9.397, 7.778], [4.732, 4.597, 5.84], [8.635, 9.6, 5.927], [7.761, 8.506, 9.804], [4.681, 9.497, 20.794], [6.109, 0.523, 18.327], [0.912, 9.462, 16.44], [5.907, 5.78, 16.778], [9.841, 4.247, 17.353], [7.45, 0.75, 22.554], [2.152, 9.495, 20.588], [0.91, 2.497, 22.177], [7.45, 7.753, 22.566], [4.421, 4.173, 15.186], [7.45, 4.246, 22.56], [5.006, 4.251, 22.603], [4.637, 4.23, 17.369], [5.006, 7.745, 22.605], [4.685, 2.499, 20.789], [8.519, 7.683, 18.934], [8.566, 0.778, 18.946], [8.555, 4.267, 18.982], [3.29, 4.233, 18.937], [5.228, 0.817, 15.226], [6.155, 2.498, 22.183], [9.928, 9.496, 20.797], [4.492, 7.574, 16.832], [5.114, 7.32, 14.932], [7.227, 2.497, 18.476], [5.008, 0.75, 22.605], [7.401, 6.006, 20.605], [6.153, 9.497, 22.186], [0.635, 5.745, 16.733], [3.332, 7.698, 18.87], [5.369, 2.513, 14.259], [0.905, 5.998, 22.179], [1.904, 2.488, 18.479], [2.103, 9.458, 18.403], [0.887, 0.703, 18.482], [3.567, 7.747, 21.074], [6.149, 5.998, 22.186], [0.758, 4.219, 18.809], [8.581, 2.617, 16.998], [8.814, 7.749, 21.088], [3.25, 2.563, 16.933], [7.4, 9.499, 20.601], [7.212, 6.007, 18.456], [4.684, 5.999, 20.786], [10.262, 4.251, 22.607], [5.798, 2.611, 17.024], [2.203, 7.751, 22.552], [6.067, 4.308, 18.829], [9.93, 6.001, 20.793], [1.89, 6.022, 18.453], [7.407, 9.472, 18.497], [3.344, 0.79, 18.904], [3.57, 4.249, 21.071], [3.29, 5.907, 16.945], [3.144, 2.168, 13.934], [2.156, 2.5, 20.588], [6.09, 7.932, 18.044], [2.203, 4.244, 22.545], [4.581, 0.887, 17.09], [3.572, 0.748, 21.071], [8.818, 4.25, 21.086], [10.263, 0.749, 22.606], [9.932, 2.501, 20.793], [0.908, 9.495, 22.178], [0.841, 7.804, 18.482], [8.82, 0.749, 21.083], [2.203, 0.745, 22.542], [8.503, 5.808, 16.924], [6.508, 5.673, 14.747], [2.154, 6.004, 20.592], [10.261, 7.746, 22.61], [7.405, 2.503, 20.599], [8.562, 9.515, 16.887], [2.291, 3.852, 15.097], [9.841, 0.808, 17.017], [3.67, 9.476, 16.979], [10.266, 8.391, 14.467], [6.915, 3.778, 14.523], [0.693, 2.809, 16.592], [2.382, 5.37, 13.344], [9.808, 7.651, 16.907], [3.775, 7.143, 13.164]]}, "structure_after_r2SCAN": {"cell_angstrom": [10.5, 10.5, 28.0], "elements": "O O O O Si O O Si Si Si O O Si O O O O Si Si O O O O O Si Si O Si O O O O O Si Si Si O Si Si Si Si O O O O O O Si O O O O O O O O O O Si Si Si O O Si O O Si O O O Si O O O O O Hf O O Hf O O O O Hf O O O O O O O Hf O Hf O Hf O O Hf O O Hf Hf Hf Hf O Hf Hf O O Hf O O Hf O O O O O O Hf Hf O Hf O O O O O Hf Hf Hf O O Hf O Hf O O Hf O O O O Y Y O O O O O Y Y", "tags": "1011010000011000100100010110010101111111100011011001010111101110100100012111122221221221111122111222111211122112121221212111211212122222122112221111111111", "positions_angstrom": [[2.643, 7.849, 14.324], [8.428, 9.501, 7.536], [1.15, 2.594, 9.788], [9.565, 6.328, 9.941], [6.46, 1.243, 6.06], [8.376, 6.574, 14.232], [7.334, 5.438, 5.777], [0.918, 10.482, 6.574], [5.293, 10.36, 8.305], [8.407, 6.592, 6.235], [3.147, 2.494, 6.143], [10.586, 6.012, 12.956], [8.461, 7.288, 10.663], [2.041, 4.934, 6.113], [6.105, 4.55, 8.027], [6.341, 0.931, 7.652], [4.982, 10.259, 9.895], [0.314, 2.493, 8.387], [7.405, 8.448, 8.232], [2.354, 10.101, 9.972], [0.814, 1.424, 7.297], [8.409, 8.034, 5.405], [5.873, 8.886, 7.843], [4.956, 5.155, 10.321], [0.693, 5.272, 6.981], [3.722, 9.668, 10.789], [5.751, 1.883, 12.212], [3.574, 0.929, 6.188], [9.287, 2.164, 8.78], [5.223, 2.64, 9.679], [3.861, 0.274, 7.664], [3.691, -0.081, 12.248], [2.281, 0.068, 5.676], [0.933, 9.58, 9.406], [1.502, 8.858, 14.686], [1.296, 5.206, 12.278], [9.056, 7.942, 12.029], [0.657, 6.567, 9.699], [9.046, 1.194, 10.059], [9.579, 7.198, 13.366], [2.622, 0.778, 13.082], [7.872, 6.982, 7.728], [10.147, 10.115, 5.626], [5.003, 0.852, 5.39], [3.894, 8.125, 11.158], [0.82, 8.116, 10.045], [0.218, 3.897, 7.646], [6.377, 2.272, 10.799], [1.505, 1.22, 12.025], [9.927, 5.966, 6.21], [1.153, 6.205, 8.209], [7.227, 6.348, 11.003], [7.592, 0.254, 5.4], [1.741, 10.367, 14.139], [3.555, 4.084, 8.154], [7.447, 1.129, 10.295], [5.741, 5.365, 12.78], [7.106, 3.736, 11.02], [0.673, 2.378, 11.342], [6.264, 4.364, 6.395], [6.29, 5.104, 11.283], [10.096, 10.434, 9.853], [1.537, 5.712, 10.765], [4.898, 4.13, 9.067], [9.615, 1.966, 11.371], [6.743, 2.852, 5.945], [3.355, 4.049, 6.528], [0.85, 3.66, 12.296], [0.94, 9.397, 7.778], [4.732, 4.597, 5.84], [8.635, 9.6, 5.927], [7.81, 8.488, 9.795], [5.033, 9.077, 20.539], [6.461, 0.112, 18.002], [1.224, 9.059, 16.291], [6.21, 5.43, 16.627], [10.163, 3.818, 17.101], [7.802, 0.33, 22.299], [2.504, 9.075, 20.333], [1.262, 2.077, 21.921], [7.802, 7.333, 22.31], [4.726, 3.937, 15.015], [7.802, 3.826, 22.305], [5.358, 3.831, 22.347], [4.977, 3.83, 17.168], [5.358, 7.325, 22.35], [5.037, 2.079, 20.534], [8.883, 7.268, 18.674], [8.91, 0.371, 18.688], [8.904, 3.843, 18.73], [3.625, 3.834, 18.709], [5.386, 0.473, 14.94], [6.507, 2.078, 21.928], [10.28, 9.076, 20.542], [4.818, 7.189, 16.708], [5.364, 7.031, 14.801], [7.56, 2.063, 18.206], [5.36, 0.329, 22.35], [7.753, 5.586, 20.35], [6.505, 9.077, 21.931], [0.995, 5.272, 16.41], [3.667, 7.277, 18.63], [5.569, 2.26, 14.13], [1.257, 5.578, 21.924], [2.233, 2.081, 18.23], [2.416, 9.062, 18.162], [1.214, 0.306, 18.237], [3.919, 7.327, 20.819], [6.501, 5.578, 21.931], [1.08, 3.824, 18.57], [8.902, 2.201, 16.734], [9.166, 7.329, 20.832], [3.594, 2.193, 16.716], [7.752, 9.079, 20.346], [7.572, 5.596, 18.229], [5.036, 5.579, 20.531], [10.614, 3.831, 22.352], [6.125, 2.217, 16.739], [2.555, 7.33, 22.297], [6.425, 3.875, 18.595], [10.282, 5.581, 20.538], [2.208, 5.601, 18.226], [7.763, 9.074, 18.249], [3.674, 0.383, 18.653], [3.922, 3.828, 20.816], [3.582, 5.497, 16.712], [3.288, 2.056, 13.816], [2.508, 2.08, 20.333], [6.437, 7.548, 17.872], [2.555, 3.824, 22.29], [4.878, 0.493, 16.83], [3.924, 0.328, 20.816], [9.17, 3.829, 20.831], [10.615, 0.329, 22.35], [10.284, 2.081, 20.538], [1.26, 9.075, 21.923], [1.179, 7.356, 18.224], [9.172, 0.328, 20.828], [2.555, 0.325, 22.287], [8.836, 5.389, 16.683], [6.755, 5.367, 14.602], [2.506, 5.584, 20.337], [10.613, 7.326, 22.354], [7.757, 2.083, 20.344], [8.906, 9.104, 16.641], [2.546, 3.821, 15.008], [10.192, 0.407, 16.726], [3.98, 9.079, 16.764], [10.48, 8.223, 14.301], [7.178, 3.49, 14.318], [1.025, 2.407, 16.383], [2.612, 5.255, 13.204], [10.13, 7.242, 16.657], [4.059, 6.993, 12.97]]}, "run_times": ["melt and quench of 2 cells with the learned potential PET-MAD, 64 runs (154 atoms): 2,004 to 4,438 s each on 4 vCPUs (AMD EPYC, Intel Xeon).", "r²SCAN relaxation, 128 runs (154 atoms): 98 to 738 s each on 16 vCPUs (AMD EPYC, Intel Xeon).", "HSE06 single point, 4 runs (154 atoms): 364 to 607 s each on 16 vCPUs (AMD EPYC)."]}